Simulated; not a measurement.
{"step": "CH3C(CH2)C(CH3)CHO* + O* → CH3C(CH)C(CH3)CHO* + OH*", "face": "Ru(10-15)", "about": "Part of a network of reactions for the thermal atomic layer deposition of Ru on itself. The slab was cut from the crystal at rev-vdW-DF2's lattice (a = 2.711, c = 4.276 Å), and is 7.2 Å thick, with its lowest 50% of atoms held. It has narrow (0001) terraces, between steps of both close-packed sorts. In rev-vdW-DF2's tests of this slab with Cl, CO and an adatom, a finer k-mesh than the energies' moved an energy of adsorption by up to 0.01 eV (0.6%), a wider cell (where the site was the same) by 0.01 eV (0.6%), and more held layers by 0.13 eV (7.0%), where the percentages are of those energies' mean size.", "method": "Plane-wave PAW DFT in our DFT code. rev-vdW-DF2 made the structures and vibrations, from starts that learned potentials proposed, and r²SCAN+rVV10, optB88-vdW and RPBE are single points on those structures. optB88-vdW is close kin to rev-vdW-DF2, so their agreement shows little, and RPBE has no dispersion, so it binds large fragments too weakly. A star marks what is adsorbed. Each fragment is alone in its cell on a clean face, where a film that grows is crowded and rough. Energies are electronic, with no zero-point energy unless they say so. The slab is Ru80, with its lowest 40 atoms held, in a cell of 1.35 nm² by 25 Å, with a dipole correction. Its k-mesh is 2×2 shifted for structures and 3×3 for energies, which are extrapolated from a Gaussian smearing of 0.2 eV. Each energy had a search for lower electronic states. rev-vdW-DF2's also tested for a magnet, and the other methods have spin only where it found one. Wavenumbers are with the slab held still, so by the reduced mass the stretch of a bond to one of its atoms is too low, by up to about half where that atom is much the lighter. Reactants and products are each at their lowest found, and apart, from runs that aren't among those timed here. Atoms count as bonded within 1.22 times the sum of their covalent radii plus 0.1 Å, and hollows of different stacking aren't told apart.", "search": "The learned potential PET-MAD began 18 scans and 40 guesses with the bonds half made, and refined the lowest, which it also tried at 24 other places. Another learned potential climbed from 32 copies of the lowest tops. DFT tried 4 of the lowest paths, and a lower one may exist. Moves between sites and conformers are taken to be faster than the step. One calculator jumped between all these structures, which is the likely cause of any warning on its trajectory's energy.", "known_errors": ["Against 15 barriers of small molecules on Ru, Rh, Ir and NiAl, derived from measurements (three are those of functionals that match molecular beams, one of them RPBE), the mean absolute error was 0.41 eV (46% of the mean size) in rev-vdW-DF2, 0.50 (55%) in r²SCAN+rVV10, 0.35 (39%) in optB88-vdW and 0.16 (18%) in RPBE. On average rev-vdW-DF2 put the 7 from the gas 0.56 eV (77%) too low, the 5 splittings on the surface 0.29 eV (31%) too low and the 3 recombinations 0.28 eV (22%) too high. In rev-vdW-DF2, 29 differences between them of over 0.2 eV (0.87 on average) were 58% off, and 86% had the right sign. So rev-vdW-DF2 missed our pass mark (0.2 eV and 25%, with differences under 50% off and 85% right in sign). RPBE met it. Trends between faces are barely tested. No measured case had a halogen, a precursor or a large ligand, or was on Mo or a silicide.", "A random 162 steps were searched again on PET-MAD alone, about three times as hard and from another seed. In rev-vdW-DF2 its top was over 0.1 eV lower (about 14% of a typical barrier) in 24, and that much higher in 11. Only 10 of the lower ones were converged saddles that lead to the products, and those were at most 0.5 eV lower.", "As a test of the program alone, VASP made r²SCAN+rVV10 single points on the same structures for 1099 steps of smaller fragments without spin. Its barriers differed from our DFT code's by a mean 0.004 eV (0.6% of their mean size), and by at most 0.03."], "outcome": "The top is a saddle that was converged on DFT's forces, with a negative curvature along its mode. DFT relaxations from its two sides gave the structures before and after it. Those could stop at 0.05 eV/Å, so either may be a shelf and no true minimum.", "top_above_the_reactants_eV": {"rev-vdW-DF2": 1.95, "r²SCAN+rVV10": 2.01, "optB88-vdW": 2.03, "RPBE": 2.0, "range": "0.08 eV, 4% of their mean size (0.08 eV without RPBE)"}, "reaction_energy_eV": {"rev-vdW-DF2": 0.62, "r²SCAN+rVV10": 0.6, "optB88-vdW": 0.77, "RPBE": 1.05, "range": "0.45 eV, 59% of their mean size (0.17 eV without RPBE)", "signs": "agree"}, "rates": {"about": "By transition-state theory, at kT/h over the highest in free energy of the top and the two sides, with no tunnelling, diffusion or count of equivalent paths. Where two fragments meet, a constant is per site, and is to be multiplied by both coverages. The adsorbate's atoms vibrate harmonically on a rigid slab, with imaginary modes and those under 50 cm⁻¹ raised to that, which understates the entropy of what is loosely bound.", "°C": [200, 300, 400], "forward": {"rev-vdW-DF2_zero_point_change_to_the_top_eV": -0.17, "rev-vdW-DF2_prefactor_over_the_top_at_300_°C_per_s": "1.1e+13", "log10_rate_constant_per_s": {"rev-vdW-DF2": [-6.1, -2.7, -0.3], "r²SCAN+rVV10": [-6.7, -3.2, -0.7], "optB88-vdW": [-6.9, -3.4, -0.9], "RPBE": [-6.6, -3.1, -0.6], "range": [0.8, 0.7, 0.6], "range_without_RPBE": [0.8, 0.7, 0.6]}}, "backward": {"rev-vdW-DF2_zero_point_change_to_the_top_eV": -0.1, "rev-vdW-DF2_prefactor_over_the_top_at_300_°C_per_s": "2.2e+13", "log10_rate_constant_per_s": {"rev-vdW-DF2": [0.1, 2.5, 4.1], "r²SCAN+rVV10": [-0.7, 1.8, 3.5], "optB88-vdW": [0.9, 3.1, 4.7], "RPBE": [4.2, 5.9, 7.0], "range": [4.9, 4.1, 3.5], "range_without_RPBE": [1.6, 1.3, 1.2]}}}, "in_rev-vdW-DF2": {"apart": {"CH3C(CH2)C(CH3)CHO*": "C to 1 Ru (×4); O to 1 Ru", "O*": "O to 2 Ru", "CH3C(CH)C(CH3)CHO*": "C to 3 Ru; H to 1 Ru; C to 1 Ru (×3); O to 2 Ru", "OH*": "O to 2 Ru"}, "along_the_path": {"before": {"eV_against_the_top_on_the_structures_mesh": -1.12, "parting_C1–H2_Å": 1.1, "forming_H2–O17_Å": 2.29, "bonded": "C to 2 Ru (×2); C to 1 Ru (×2); O to 1 Ru; O to 2 Ru"}, "top": {"eV_against_the_top_on_the_structures_mesh": 0.0, "parting_C1–H2_Å": 1.5, "forming_H2–O17_Å": 1.25, "bonded": "C to 2 Ru (×2); H to 1 Ru; C to 1 Ru (×2); O to 1 Ru; O to 2 Ru"}, "after": {"eV_against_the_top_on_the_structures_mesh": -1.03, "parting_C1–H2_Å": 3.04, "forming_H2–O17_Å": 0.98, "bonded": "C to 2 Ru (×2); C to 1 Ru (×2); O to 1 Ru; O to 2 Ru"}}, "at_the_top": {"bonds_to_the_slab_Å": {"C1–Ru(s)": [2.14, 2.19], "H2–Ru(s)": [1.91], "C4–Ru(s)": [2.24], "C9–Ru(s)": [2.29], "C14–Ru(s)": [2.36, 2.46], "O16–Ru(s)": [1.97], "O17–Ru(s)": [1.93, 2.14]}, "own_bonds_Å": {"C1–C4": 1.45, "C4–C5": 1.51, "C4–C9": 1.43, "C9–C10": 1.5, "C9–C14": 1.45, "C14–O16": 1.34, "H2–O17": 1.25}, "bader_charge_e": -1.29, "bader_charges_e": {"C1": -0.42, "C4": -0.06, "C5": 0.02, "C9": -0.07, "C10": 0.02, "C14": 0.49, "O16": -1.0, "O17": -0.93}, "work_function_eV": {"clean": 4.87, "with_it": 4.57}, "d_band_centre_of_the_bonded_atoms_when_clean_eV": -1.32, "largest_move_of_a_slab_atom_Å": 0.23, "wavenumbers_cm-1": "1598i 59 75 119 143 155 165 173 212 276 316 326 339 389 413 438 506 508 540 562 578 677 748 800 880 918 976 992 1003 1063 1102 1168 1222 1292 1338 1351 1358 1385 1413 1426 1433 1435 1450 2915 2919 2967 2970 3001 3014 3029 3049", "structure_Å": "C1 0.00 0.00 1.61; H2 -0.10 1.50 1.74; H3 -0.99 -0.32 1.95; C4 1.24 -0.56 2.11; C5 2.39 0.31 2.54; H6 3.35 0.01 2.08; H7 2.21 1.37 2.30; H8 2.52 0.22 3.64; C9 1.39 -1.98 2.18; C10 2.69 -2.60 2.62; H11 2.66 -3.69 2.54; H12 2.89 -2.32 3.67; H13 3.55 -2.23 2.02; C14 0.27 -2.84 1.84; H15 -0.76 -2.50 1.97; O16 0.44 -4.16 1.79; O17 -0.11 2.69 1.40; Ru(s) 0.41 1.24 -0.08; Ru(s) 0.75 -1.35 0.07; Ru(s) 0.98 -4.15 -0.11; Ru(s) 0.12 3.93 -0.07"}}, "run_times": ["a search for a fragment's poses with the learned potential PET-MAD (96 atoms): 792 s on 16 vCPUs (Intel Xeon).", "a search for a step's saddles with the learned potential PET-MAD (97 atoms): 2,032 s on 16 vCPUs (Intel Xeon).", "rev-vdW-DF2 search for a saddle and its ends in our DFT code, with the learned potential PET-MAD choosing the steps, 2 runs (97 atoms): 1,134 to 2,729 s each on 16 vCPUs (Intel Xeon).", "rev-vdW-DF2 relaxation of a slab in our DFT code (80 atoms): 45 s on 16 vCPUs (AMD EPYC).", "rev-vdW-DF2 single point on a slab in our DFT code, with a search for lower electronic states, 3 runs (80 to 97 atoms): 31 to 836 s each on 16 vCPUs (AMD EPYC, Intel Xeon).", "r²SCAN+rVV10 single point on a slab in our DFT code, with a search for lower electronic states, 2 runs (80 to 97 atoms): 170 to 344 s each on 16 vCPUs (AMD EPYC).", "optB88-vdW single point on a slab in our DFT code, with a search for lower electronic states, 2 runs (80 to 97 atoms): 45 to 88 s each on 16 vCPUs (AMD EPYC).", "RPBE single point on a slab in our DFT code, with a search for lower electronic states, 2 runs (80 to 97 atoms): 39 to 61 s each on 16 vCPUs (AMD EPYC).", "searches for saddles and their ends with a learned potential, and not DFT (97 atoms): 25 s on one shared H100.", "rev-vdW-DF2 force constants of an adsorbate by finite differences in our DFT code, 3 runs (97 atoms): 1,318 to 2,817 s each on 16 vCPUs (Intel Xeon)."]}